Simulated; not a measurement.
{"formula": "MgNi2B2", "space_group": "I4/mmm", "property": "relaxed structure and formation energy", "method": {"name": "r²SCAN", "program": "dft", "known_error": "On alloys and other crystals with few anions or none in our tests, it missed measured formation enthalpies by 0.05 eV per atom and volumes by 1.5% on average. Its competing phases and elements may have used any of our builds. Put on one zero, their energies agreed within 0.13 meV per atom in nine of ten, but about one magnetic run in fifty ended in another state."}, "notes": ["A learned potential took the relaxation's first steps, and DFT finished it. No distortion of lower symmetry was looked for, except any that an order of spins or orbitals brings, so the crystal may be unstable against one.", "The hull is built from a list of measured and predicted phases of these elements, in the same method. Most of those were relaxed by a learned potential and then loosely by DFT, which in a few left the potential's cell as it was.", "In our tests the cohesive energies of 22 transition metals missed by 0.4 eV per atom on average, and a compound carries its elements' errors in proportion.", "The states at the Fermi level are averaged over about 0.1 eV.", "The formation energy is relative to hcp Mg, ferromagnetic fcc Ni and α-rhombohedral B.", "Our list of phases has no other structure of this formula, so none was compared."], "values": {"formation_energy_eV_per_atom": -0.264, "energy_above_hull_meV_per_atom": 87, "cohesive_energy_eV_per_atom": 4.94, "band_gap_eV": 0.0, "states_at_fermi_level_per_eV_per_atom": 0.59, "unenhanced_sommerfeld_coefficient_mJ_per_K2_per_mol_of_atoms": 1.38, "density_g_per_cm3": 5.54, "volume_Å3_per_atom": 9.79, "magnetic_order": "none", "dimensions_of_bonding": 3, "is_polar": false, "nearest_neighbours_Å": {"B–B": 1.78, "Ni–B": 2.09, "Mg–B": 2.58}, "neighbours": {"Mg": "8 B at 2.58 Å and 8 Ni at 2.70 Å", "Ni": "4 B at 2.09 Å, 4 Ni at 2.42 Å and 4 Mg at 2.70 Å [NiB₄ tetrahedron]", "B": "1 B at 1.78 Å, 4 Ni at 2.09 Å and 4 Mg at 2.58 Å"}, "shortest_distances_of_other_pairs_Å": {"Mg–Mg": 3.42}, "lowest_mixture_of_other_formulas": [{"formula": "MgNi3B2", "space_group": "P6_422", "share_of_atoms": 0.8, "formation_energy_eV_per_atom": -0.393, "structure_is_from": "the Materials Project"}, {"formula": "MgB2", "space_group": "P6/mmm", "share_of_atoms": 0.2, "formation_energy_eV_per_atom": -0.182, "structure_is_from": "the Materials Project"}], "energy_above_that_mixture_meV_per_atom": 87}, "structure": {"cell": {"a": 3.422, "c": 8.358}, "sites": [["Mg", "2a", 0, 0, 0], ["Ni", "4d", 0, 0.5, 0.25], ["B", "4e", 0, 0, 0.3936]], "relaxed_in": "r²SCAN", "before_relaxation": {"source": "a calculated one from the Open Quantum Materials Database", "space_group": "I4/mmm", "cell": {"a": 3.458, "c": 8.339}, "sites": [["Mg", "2a", 0, 0, 0], ["Ni", "4d", 0, 0.5, 0.25], ["B", "4e", 0, 0, 0.3944]]}}, "notes_on_the_results": {"notes": ["No lower state came from starting with parallel or opposed spins."]}, "run_times": {"relaxation_and_ground_state": ["The learned potential PET-OMat, first guess at the structure, which DFT may not use (5 atoms): 6 s on 4 vCPUs (AMD EPYC).", "r²SCAN single point, 11 runs: from 7 s (5 atoms, 200 k-points, spin-polarised) to 13 s (5 atoms, 1,728 k-points) on 4 vCPUs (Intel Xeon), summing to 1.8 min.", "r²SCAN relaxation (5 atoms, 864 k-points, 6 steps): 14 s on 4 vCPUs (Intel Xeon).", "r²SCAN single point with band energies (5 atoms, 864 k-points, bands at 351 k-points): 13 s on 4 vCPUs (Intel Xeon).", "Together these used 9.3 vCPU-minutes."]}}